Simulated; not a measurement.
{"what": "The least recoil energy that knocks HfCl₂ off a surface, as in sputtering and in the ion step of plasma atomic layer etching", "surface": "bare amorphous HfO₂, then modified (added HCl: 9 in the cell, or 7.5 per nm²)", "kick": "It's given to the group HfCl₂, led by its Hf, along the outward normal. All its atoms get the same velocity, whereas a real collision usually hits one. Of a recoil of the Hf alone, only 72% would be the motion of the group as a whole, so its threshold could be quite different.", "series": "Other records change the material, its ending, the modifier, its coverage, the kicked atoms or the angle.", "method": "Born–Oppenheimer molecular dynamics in plane-wave PAW DFT, with r²SCAN in VASP, a cutoff of 400 eV and no dipole correction. It has Γ alone, Gaussian smearing of 0.08 eV, whose free energy it follows, and the PAW files Cl, H, Hf_pv and O.", "search": "The kicked atoms are given one common velocity, and the rest start still, at 0 K. Velocity Verlet moves them on VASP's forces, with no thermostat and a time step that keeps each move under about 0.1 Å. As bonds stretch, the electrons are solved again from spin-polarised starts, and a lower state is taken. A trial near the threshold then goes back to about where that state became the lower. The energy that it still gains is added to the outward motion of the kicked atoms and their ligands. A trial ends once the leading atom has turned back, or has come clear, with whatever it carries, by 2.5 Å more than the covalent radii's sum and at least 4 Å, or by 0.8 Å less once it's over the whole slab and pulled by under 0.2 eV/Å. One that does neither in 1.6 ps or 700 steps, or that nears the slab's next image, counts as not leaving. One that is clear counts as leaving if it has energy to spare. That is its kinetic energy along the normal, less the binding that remains and the numerical drift of the total energy, of which a hot molecule, or one with atoms that weren't kicked, is charged only its rise's share. The binding comes from the slab and the fragment calculated apart, each neutral and as it stands. Kicks are tried until one that takes it off and one that doesn't lie within 6%. That assumes that a stronger kick never does less, which can fail where the atom runs into others or can take them with it. Where that seemed likely, a weaker kick was tried too.", "limits": "This is one site and one direction, and counts only the first flight. What leaves is taken to be neutral, and the electrons stay in their lowest state that was found. Their total spin is free to change, which a real flight may be too quick for, and would then cost more. There are no vibrations, which would spread the threshold, and no spin–orbit coupling, which would lower it for a heavy open-shell atom. It isn't the ion energy at which sputtering begins, since an ion passes on only part of its energy, and that has to be turned outwards.", "check_against_measurements": "Three thresholds in r²SCAN were checked against electron-beam damage. A threshold's largest part is the energy to free an atom, which was checked by 24 elements' cohesive energies, without zero-point or spin–orbit terms. In r²SCAN those are a mean of 0.36 eV (6%) off, and the differences between elements 0.51 eV (25%), of which 94% have the right sign. The three thresholds meet the marks that were set beforehand, and those differences miss theirs, of 20%. Neither check has a surface of this sort, so it's unchecked.", "slab": "Hf₂₈Cl₉H₁₅O₅₉, over 119 Å². The slab was cut from a glass that the learned potential PET-MAD-S 1.6 quenched from the melt, and that r²SCAN+rVV10 relaxed to zero stress. Its lower part is held, and carries three split water molecules. That potential placed the water, and annealed the slab, and r²SCAN+rVV10 then chose among several forms. Of the surface before its modification: This is one patch of 1.2 nm² of one glass, whose sites differ from each other and from other patches'. The modified layer is the lowest, in r²SCAN+rVV10 in our DFT code, of those that learned potentials proposed after 11,288 trial structures. A plasma leaves a layer that is less ordered, and often thicker. Its lattice is r²SCAN+rVV10's, from our DFT code. Its free atoms were relaxed in r²SCAN in VASP, to a largest force of 0.04 eV/Å.", "threshold_in_r²SCAN": {"eV": 3.93, "between_eV": [3.908, 4.043], "found": "where the spare energy vanishes, by interpolation", "the_Hf_leaves_just_above_it_as": "HfCl₄"}, "the_kicked_atoms": {"about": "In r²SCAN, before the kick. Bonds are judged by distance, up to 1.25 times the covalent radii's sum, but none is counted between a compound's cations, and only one for an H on a non-metal. Bader's charges scatter by about 0.1 e between like atoms.", "kicked_mass_Da": 249.4, "depth_of_the_Hf_under_the_highest_atom_Å": 2.09, "bonds_to_the_rest_Å": {"Hf–Cl": [2.44, 2.48, 2.56, 2.59]}, "bonds_within_the_group_Å": {"Hf–Cl": [2.33, 2.35]}, "Bader_charges_e": {"the_kicked_Hf": 2.39, "the_whole_group": 1.2, "mean_of_the_atoms_that_hold_it": {"Cl": -0.67}}, "the_slab's_gap_on_these_k_points_eV": 3.57}, "frozen_removal_energy": {"about": "The energy to take the kicked atoms far away with every atom frozen, theirs and the slab's, as single points on the r²SCAN structure. The slab and the free atoms are each neutral, and each the lowest that a few starting spins led to. The other methods start from r²SCAN's electronic states, and only rVV10 has long-range dispersion. Nothing relaxes, so it's more than a desorption energy.", "eV": {"r²SCAN": 11.26, "r²SCAN+rVV10": 11.64, "PBEsol": 11.12, "RPBE": 9.6, "HSE06": 11.41}, "the_methods": "agree that it costs energy", "spread_eV": 2.04, "spread_%_of_r²SCAN's": 18.1, "moments_in_r²SCAN_μB": {"free HfCl₂": 0, "the slab that is left": 2.0}}, "trials_in_r²SCAN": [{"kick_eV": 3.908, "outcome": "HfCl₄ comes clear, but would fall back", "after_fs": 906, "steps_calculated": 604, "highest_rise_of_the_group's_centre_Å": 4.43, "binding_that_remains_eV": 0.12, "spare_eV": -0.04, "drift_of_the_total_energy_%_of_the_kick": 14.9}, {"kick_eV": 4.043, "outcome": "HfCl₄ leaves", "after_fs": 810, "steps_calculated": 540, "highest_rise_of_the_group's_centre_Å": 4.99, "binding_that_remains_eV": 0.03, "spare_eV": 0.24, "drift_of_the_total_energy_%_of_the_kick": 12.4}, {"kick_eV": 4.183, "outcome": "HfCl₄ leaves", "after_fs": 736, "steps_calculated": 491, "highest_rise_of_the_group's_centre_Å": 5.22, "binding_that_remains_eV": 0.01, "spare_eV": 0.39, "drift_of_the_total_energy_%_of_the_kick": 10.9}, {"kick_eV": 4.477, "outcome": "HfCl₄ leaves", "after_fs": 712, "steps_calculated": 475, "highest_rise_of_the_group's_centre_Å": 5.89, "kinetic_energy_along_the_normal_eV": 0.76, "binding_that_remains_eV": 0.01, "spare_eV": 0.69, "drift_of_the_total_energy_%_of_the_kick": 9.6}, {"kick_eV": 5.785, "outcome": "HfCl₄ leaves", "after_fs": 447, "steps_calculated": 298, "highest_rise_of_the_group's_centre_Å": 5.56, "kinetic_energy_along_the_normal_eV": 2.09, "binding_that_remains_eV": 0.04, "spare_eV": 1.99, "drift_of_the_total_energy_%_of_the_kick": 5.0}, {"kick_eV": 9.642, "outcome": "HfCl₄ leaves", "after_fs": 273, "steps_calculated": 182, "highest_rise_of_the_group's_centre_Å": 5.28, "kinetic_energy_along_the_normal_eV": 5.48, "binding_that_remains_eV": 0.05, "spare_eV": 5.36, "drift_of_the_total_energy_%_of_the_kick": 2.4}, {"kick_eV": 16.07, "outcome": "HfCl₄ leaves", "after_fs": 192, "steps_calculated": 128, "highest_rise_of_the_group's_centre_Å": 5.06, "kinetic_energy_along_the_normal_eV": 10.51, "binding_that_remains_eV": 0.03, "spare_eV": 10.36, "drift_of_the_total_energy_%_of_the_kick": 1.6}], "the_slowest_flight_that_left": {"about": "In r²SCAN, after the kick of 4.043 eV. The rise, the kinetic energy and the pull are along the normal, for the centre of mass of the kicked atoms with any ligands that hung on them, less any that have broken away. Their moment is that within the PAW spheres, which hold only part of it.", "columns": ["fs", "rise_Å", "kinetic_energy_eV", "the_cell's_potential_energy_eV", "pull_back_eV_per_Å", "moment_μB"], "rows": [[29.8, 0.5, 3.04, 0.82, 3.24, 0.0], [70.3, 1.02, 1.33, 1.7, 2.83, 0.0], [130.3, 1.5, 0.63, 2.08, 0.9, 0.0], [214.3, 2.0, 0.49, 2.82, -1.08, 0.0], [290.8, 2.5, 0.48, 2.67, 0.01, 0.0], [364.3, 3.01, 2.78, 1.72, 0.0], [485.8, 3.5, 0.09, 2.49, -1.51, 0.0], [607.3, 4.01, 0.53, 3.09, -0.3, 0.0], [688.3, 4.5, 0.55, 2.74, 0.07, 0.0]], "hardest_pull_eV_per_Å": 3.48, "at_a_rise_of_Å": 0.72, "as_HfCl₄_comes_clear": {"angle_from_the_normal_deg": 10, "kinetic_energy_of_its_sideways_motion_eV": 0.01, "kinetic_energy_of_its_rotation_and_vibration_eV": 0.62, "kinetic_energy_of_the_slab_eV": 0.7, "largest_move_of_an_atom_of_the_slab_Å": 3.34}}, "tests_of_the_method": {"The frozen removal energy in r²SCAN on a shifted 2×2 mesh": {"eV": 11.28, "difference_eV": 0.02, "difference_%": 0.2}, "The frozen removal energy in r²SCAN with harder or semicore PAW files at 600 eV": {"eV": 11.28, "difference_eV": 0.02, "difference_%": 0.2}}, "structure": {"about": "In Å, with atoms counted from 0.", "cell": [[11.045, 0.0, 0.0], [-0.301, 10.819, 0.0], [0.0, 0.0, 28.3]], "symbols": ["O", "O", "O", "Hf", "Hf", "O", "O", "O", "Hf", "O", "Hf", "Hf", "O", "O", "O", "O", "O", "Hf", "O", "Hf", "Hf", "O", "O", "O", "O", "O", "O", "Hf", "O", "O", "Hf", "O", "Hf", "Hf", "O", "Hf", "O", "O", "O", "Hf", "O", "H", "H", "O", "H", "H", "O", "H", "H", "O", "Hf", "O", "O", "O", "O", "O", "Hf", "Hf", "O", "O", "Hf", "O", "O", "Hf", "O", "O", "O", "O", "Hf", "O", "Hf", "O", "Hf", "O", "O", "O", "O", "Hf", "O", "Hf", "O", "Hf", "Hf", "O", "O", "O", "Hf", "O", "O", "O", "Hf", "Cl", "H", "H", "H", "H", "H", "Cl", "Cl", "H", "H", "Cl", "Cl", "Cl", "Cl", "O", "O", "H", "Cl", "Cl", "H"], "positions": [[4.261, 1.958, 4.916], [9.528, 8.735, 4.066], [10.165, 4.413, 4.75], [1.026, 4.792, 4.981], [-0.088, 9.996, 4.558], [4.146, 7.474, 2.655], [6.901, 8.256, 4.61], [1.971, 3.436, 3.627], [3.057, 7.979, 4.209], [5.046, 4.194, 6.951], [2.333, 1.742, 4.914], [5.618, 2.347, 6.356], [9.872, 0.572, 5.287], [7.57, 2.533, 5.751], [1.544, 9.102, 3.87], [0.983, 5.385, 6.872], [2.018, 6.307, 4.3], [8.725, 8.243, 5.782], [9.403, 6.454, 6.39], [8.717, 4.309, 6.109], [5.617, 9.168, 6.042], [10.53, 9.066, 6.431], [4.279, 2.08, 8.061], [5.564, 0.263, 6.567], [1.72, 0.124, 5.932], [3.958, 7.954, 6.117], [6.887, 7.56, 6.973], [8.797, 1.012, 6.78], [7.66, 9.826, 6.836], [9.74, 2.813, 7.216], [-0.152, 6.857, 7.828], [7.726, 4.499, 7.956], [0.732, 10.249, 7.7], [0.517, 3.438, 7.92], [1.548, 3.061, 6.13], [6.206, 5.764, 7.69], [1.466, 8.172, 7.661], [6.846, 1.814, 8.203], [5.192, 9.052, 8.168], [3.387, 7.977, 8.179], [6.962, 5.309, 5.578], [6.879, 6.044, 4.958], [6.892, 8.544, 3.691], [1.034, 0.885, 3.479], [0.503, 1.544, 3.021], [2.618, 3.776, 3.006], [4.565, 9.685, 4.312], [4.377, 10.627, 4.22], [3.936, 6.808, 2.0], [4.187, 6.17, 8.319], [4.059, 3.956, 8.812], [9.396, 8.103, 8.762], [9.97, 0.174, 8.24], [10.346, 5.063, 8.682], [5.802, 4.402, 9.575], [2.788, 10.212, 8.537], [5.243, 0.342, 8.643], [7.349, 8.726, 8.766], [0.981, 1.477, 8.334], [3.888, 2.827, 10.694], [7.419, 3.21, 9.584], [-0.003, 3.118, 10.2], [0.431, 6.894, 9.988], [5.345, 7.025, 14.264], [6.812, 6.866, 9.436], [0.44, 9.862, 9.727], [4.399, 0.257, 10.512], [6.708, 10.474, 9.588], [10.746, 1.06, 9.959], [8.256, 4.772, 10.707], [10.279, 5.062, 10.695], [8.839, 1.801, 10.233], [2.29, 10.19, 10.585], [2.081, 3.997, 9.13], [6.503, 2.035, 11.08], [7.945, 8.648, 10.858], [2.877, 8.178, 10.219], [10.042, 8.575, 10.669], [9.838, 4.077, 12.725], [7.482, 6.597, 11.289], [5.637, 2.037, 13.949], [7.606, 11.132, 11.285], [4.832, 1.577, 11.993], [9.576, 10.494, 11.272], [6.251, -0.049, 12.444], [0.994, 5.01, 11.743], [1.957, 3.251, 11.054], [9.476, 6.795, 11.554], [3.374, 5.378, 10.932], [0.834, 8.523, 12.003], [1.964, 6.772, 11.334], [5.258, 7.897, 11.941], [0.865, 8.879, 12.903], [9.288, 3.278, 12.914], [4.274, 5.33, 11.293], [5.194, 2.224, 14.836], [10.591, 4.051, 13.332], [2.816, 2.942, 13.418], [8.345, 12.226, 13.552], [6.125, -0.591, 13.234], [6.595, 1.835, 14.059], [7.746, 7.4, 14.015], [5.134, 9.07, 15.365], [2.838, 6.767, 13.835], [6.024, 4.983, 12.824], [1.583, 1.196, 11.003], [4.144, 13.287, 16.205], [3.212, 13.079, 16.053], [2.948, 10.447, 13.071], [5.249, 5.63, 16.158], [4.178, 14.248, 16.35]], "held_atoms": [0, 1, 2, 3, 4, 5, 6, 7, 8, 9, 10, 11, 12, 13, 14, 15, 16, 17, 18, 19, 20, 21, 22, 23, 24, 25, 26, 27, 28, 29, 30, 31, 32, 33, 34, 35, 36, 37, 38, 39, 40, 41, 42, 43, 44, 45, 46, 47, 48], "kicked_atoms": [63, 102, 109], "direction_of_the_kick": [0, 0, 1], "moves_of_over_0.2_Å_by_the_end_of_the_trial_at_4.043_eV": {"Hf 63": [0.65, -0.39, 5.07], "O 78": [0.13, -0.4, -0.26], "O 88": [0.13, 0.26, 0.24], "Cl 91": [0.35, -0.47, 0.41], "H 93": [0.24, -0.46, -0.59], "H 94": [0.15, 0.62, -0.14], "H 95": [0.16, -0.28, -0.08], "H 96": [-1.19, 0.11, -0.21], "Cl 98": [-0.03, -0.2, 0.07], "H 99": [-0.38, -0.37, -0.94], "H 100": [0.1, 0.13, -0.18], "Cl 101": [-1.1, 1.3, 4.56], "Cl 102": [-0.97, -2.11, 5.38], "Cl 103": [2.11, -1.33, 3.74], "Cl 104": [1.81, 0.46, 0.79], "O 106": [0.05, -1.61, -0.27], "H 107": [0.93, -1.24, 0.83], "Cl 108": [-0.02, -0.21, -0.07], "Cl 109": [2.33, -0.31, 4.21], "H 110": [0.72, -3.22, -0.55]}}, "run_times": ["r²SCAN relaxation in VASP (111 atoms): 501 s on 32 vCPUs (AMD EPYC).", "single point in VASP (r²SCAN), 13 runs (106 to 111 atoms): 113 to 1,623 s each on 32 vCPUs (AMD EPYC).", "single points of a free atom or molecule in VASP, in several spin states (r²SCAN), 9 runs (3 to 5 atoms): 136 to 929 s each on 16 vCPUs (AMD EPYC, Intel Xeon).", "a leg of a r²SCAN trajectory in VASP, 25 runs (111 atoms): 1,323 to 4,760 s each on 32 vCPUs (AMD EPYC, Intel Xeon).", "single points in VASP (r²SCAN, r²SCAN+rVV10, PBEsol, RPBE), 2 runs (108 to 111 atoms): 258 to 1,016 s each on 32 vCPUs (Intel Xeon).", "single points of a free atom or molecule in VASP, in several spin states (r²SCAN, r²SCAN+rVV10, PBEsol, RPBE) (3 atoms): 672 s on 16 vCPUs (Intel Xeon).", "r²SCAN single point in VASP, with Bader's charges by critic2 (111 atoms): 115 s on 32 vCPUs (Intel Xeon).", "single points in VASP (r²SCAN, HSE06), 2 runs (108 to 111 atoms): 807 to 2,583 s each on 32 vCPUs (AMD EPYC).", "single points of a free atom or molecule in VASP, in several spin states (r²SCAN, HSE06) (3 atoms): 1,271 s on 16 vCPUs (Intel Xeon)."]}